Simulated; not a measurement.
{"formula": "Cu2HgSiSe4", "space_group": "Pmn2_1", "property": "point defect", "of": {"defect": "Si on Cu's site"}, "method": {"name": "r²SCAN supercell at one k-point, searched from several starting structures in PBEsol, corrected for its size, and set against HSE06's band edges", "program": "VASP 6.6.1, with our DFT code for the band edges and the permittivity, and pydefect 0.10.1 for the correction", "known_error": "This sort of defect wasn't checked systematically, but donors' levels deeper than 0.1 eV were 0.4 eV from measured ones on average, and anion vacancies' 0.6 eV; formation energies were 0.5 eV off for Schottky and Frenkel pairs, nearly all in halides, and a like calculation of neutral oxygen vacancies was 0.8 eV off."}, "notes": ["The remaining notes are on the crystal's structure and ground state.", "The ground state's two gaps alone don't show whether spin–orbit coupling has inverted the bands.", "r²SCAN puts Cu's and Ag's filled d levels too high, so such a compound's gap is typically 0.6 to 1.1 eV too narrow, and can close."], "caution": "Some of these results are doubtful; see the notes after them.", "values": {"host_band_gap_eV": 1.05, "stable_charges": [3, 1], "further_charges_may_be_stable": true, "transition_levels": [{"charges": "+3/+1", "above_valence_band_eV": 0.27, "below_conduction_band_eV": 0.77}], "formation_energy_with_fermi_level_at_valence_band_top_eV": {"+3": 0.72, "+2": 1.35, "+1": 1.26}, "formation_energy_with_fermi_level_in_mid_gap_eV": 1.79, "growth_for_these_energies": {"favours_the_defect": "most", "chemical_potentials_from_elements_at_0_K_eV": {"Si": -0.4, "Cu": -0.06}, "in_equilibrium_with": ["elemental Hg", "solid Cu₃SiSe₄ from OQMD", "solid SiSe₂ from the Materials Project"]}, "opposite_growth": {"chemical_potentials_from_elements_at_0_K_eV": {"Si": -0.68, "Cu": -0.12}, "in_equilibrium_with": ["solid Cu₃SiSe₄ from OQMD", "solid HgSe from the Materials Project"], "adds_to_formation_energy_eV": 0.21}, "capture_of_a_carrier": {"charge_before": 2, "captures": "hole", "zero_phonon_line_eV": 0.63, "relaxation_energy_eV": 0.47, "mean_phonon_energy_meV": 20, "huang_rhys_factor": 23.7, "classical_barrier_to_nonradiative_capture_eV": 0.01, "emission_peak_if_radiative_eV": null, "emission_width_at_300_K_eV": null}}, "structure": {"cell": {"a": 8.035, "b": 6.81, "c": 6.589}, "sites": [["Cu", "4b", 0.2517, 0.1738, 0], ["Hg", "2a", 0, 0.6493, 0.002], ["Si", "2a", 0, 0.3214, 0.4939], ["Se", "2a", 0, 0.2886, 0.8426], ["Se", "2a", 0, 0.6492, 0.4066], ["Se", "4b", 0.2268, 0.1574, 0.3642]], "relaxed_in": "r²SCAN", "starting_structure": "a calculated one from the Materials Project"}, "ground_state": {"method": "r²SCAN", "program": "our DFT code", "energy_above_hull_meV_per_atom": 0, "magnetic_order": "none"}, "notes_on_the_results": {"notes": ["Charges from +3 to +1 were calculated, in a supercell of 48 atoms whose images lie 9.5 Å apart. There, at one mean-value k-point, away from Γ, VASP relaxed ten defect structures with PBEsol, and then, with r²SCAN, the best at each charge that the defect held. A relaxation stops, often at its first step in the second functional, once it is predicted to gain under 4 meV more in the first or 8 meV in the second, and that gain is counted. One that runs out of steps may have up to 50 meV left. The size correction (after Kumagai and Oba) uses a static permittivity of 11.8 to 17.4 by axis, from our DFT code's perturbation theory with r²SCAN. That functional gives this crystal a direct gap of only 0.30 eV, so the permittivity is a rough one, from a coarse k-mesh that avoids the points of high symmetry.", "Aligned by the mean electrostatic potential, HSE06's valence-band top lies 0.58 eV below r²SCAN's, and its conduction-band bottom 0.16 eV above r²SCAN's, whose gap is 0.31 eV with the supercell's settings. These values leave out spin–orbit coupling, which narrows the ground state's gap by 0.02 eV. Unless it is said below, a deep level stays put while those edges move, so its depth changes by that edge's shift.", "The level (+3/+1) takes more than one electron at once (negative U), and there the charge +2 lies 0.36 eV higher.", "At a charge of +3, it has 4 Se at 2.32 to 2.36 Å, where Cu had 4 Se at 2.40 to 2.43 Å. At a charge of +1, it has 3 Se at 2.32 to 2.43 Å and 1 Hg at 2.50 Å, where Cu had 4 Se at 2.40 to 2.43 Å, and lies 1.4 Å off the site, and one Se atom has moved 0.8 Å off its site.", "At a charge of +2 the defect can capture a hole from the valence-band top, which frees 0.63 eV. The atoms then move, by 5.1 amu^½ Å in mass-weighted distance, and give 0.47 eV to phonons, so the emission peaks at 0.16 eV. Of that relaxation, 0.03 eV is the correction for the cell's size, mostly for the ions' polarisation beyond it. The motion and its forces are only those within the cell. By the forces that set off that motion, the phonons' mean energy is 20 meV, and so the Huang–Rhys factor is 24. That makes the band 0.23 eV wide at half its height in the cold, and 0.37 eV at 300 K. The two states' parabolas cross 0.01 eV up, which is the classical barrier to capture without light. Any error in HSE06's gap passes into these energies. This capture is at the level (+3/+2), 0.63 eV above the valence-band top and 0.42 eV below the conduction-band bottom. That isn't among the levels above, since the state at a charge of +2 misses being stable by 0.36 eV where it comes nearest. In that state, with one unpaired electron and 61% of the atoms' spin on one Si and two Se, it has 4 Se at 2.40 to 2.54 Å, where Cu had 4 Se at 2.40 to 2.43 Å. Stiff modes rule the phonons' mean energy, so the Huang–Rhys factor is a lower bound. By these energies so much of what the capture frees goes to phonons that it would hardly give light, so its peak and width are only for information. In our tests in GaN, this method's emission peaks were 0.15 to 0.9 eV too low.", "No run was made at a negative charge, since the search stops where PBEsol shows no level of the defect's own for more electrons, so such a state isn't ruled out. That near the valence-band top, and at so high a charge, (+3/+1) may not lie in the gap at all, given the error of the correction for the cell's size.", "These further numbers aren't settled. At a charge of +2 the search for a trapped electron found one that is bound by 0.23 eV, but only 19% of it lies on its leading atom. The distortion that traps the electron costs 0.55 eV, so that its light would peak at 0.26 eV.", "No charge more negative than +1 was calculated. The defect may rearrange again to take more carriers, so which of those are stable isn't known.", "These numbers aren't settled, and are only for information. With the Fermi level at the valence-band top, the formation energy came out at 2.30 eV at a charge of 0. Counted from the valence-band top, the runs put the level (+1/0) at 1.04 eV.", "The level (+3/+1) lies inside r²SCAN's own valence band, and would leave the gap if it moved with that edge to HSE06's. Only the nearest neighbours are listed, so longer bonds may be left out."]}, "run_times": {"this_property": ["Our DFT code, HSE06 single point with band energies (16 atoms, 54 k-points, bands at 1 k-point): 3.5 min on 16 vCPUs (AMD EPYC).", "Our DFT code, r²SCAN single point with band energies (16 atoms, 54 k-points, bands at 4 k-points): 27 s on 4 vCPUs (AMD EPYC).", "Our DFT code, r²SCAN DFPT permittivity and Born charges with their ground state (16 atoms, 36 k-points): 6.0 min on 16 vCPUs (AMD EPYC).", "Our DFT code, r²SCAN DFPT Γ-point phonons with their ground state (16 atoms, 36 k-points): 62 min on 16 vCPUs (AMD EPYC).", "pydefect, finite-size charge corrections, 18 runs: 2 to 3 s each on 4 vCPUs, summing to 38 s.", "Its runs, timed or not, include those on the perfect crystal, and any on an element, but not those behind its hull of competing phases."]}}